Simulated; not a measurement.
{"formula": "NaAmW2O8", "space_group": "I-4", "property": "relaxed structure and formation energy", "method": {"name": "r²SCAN", "program": "dft", "known_error": "On compounds of Pa to Cm in our tests, with or without rVV10, it missed over 50 measured formation enthalpies by 0.07 to 0.08 eV per atom and 147 volumes by 2.2% on average."}, "notes": ["DFT took every step of the relaxation. No distortion of lower symmetry was looked for, except any that an order of spins or orbitals brings, so the crystal may be unstable against one.", "The values with spin–orbit coupling rest on a further run, with no atom moved and the spins started along c. All the others leave it out. With Pa to Cm we haven't tested the coupling's effect on the formation energy against measurement, and it can differ much between functionals and between programs.", "The hull is built from a list of measured and predicted phases of these elements, in the same method. Most of those were relaxed by a learned potential and then loosely by DFT, which in a few left the potential's cell as it was.", "In our tests the cohesive energies of 22 transition metals missed by 0.4 eV per atom on average, and a compound carries its elements' errors in proportion.", "In our tests the cohesive energies of Th to Cm missed by up to 1 eV per atom.", "The density takes Am's mass number as 243.", "A label such as W1 counts that element's sites, in the structure's order.", "The formation energy is relative to bcc Na, distorted double hcp Am (antiferromagnetic in r²SCAN, unlike the real metal), bcc W and O₂ molecules.", "Our list of phases has no other structure of this formula, so none was compared.", "Nearly all the compounds of Am from which the hull is built are copies of like elements' compounds, so a missing competing phase is likelier than usual.", "A partly filled 5f shell has several states in r²SCAN, and a calculation can end in one that is up to 0.1 eV per atom above the lowest, with another gap and another ranking of the magnetic orders. In our tests against measurement, r²SCAN bound trivalent americium too weakly, by about 0.8 eV for each Am atom, and tetravalent by 0.4. So it can make americium divalent where it really isn't.", "The moments on americium are the spins alone, without the orbital moment. In trivalent americium, the usual kind, the orbital moment cancels the spin, so americium may really have no moment.", "Americium has no stable isotope, so this crystal is radioactive.", "Its two gaps alone don't show whether spin–orbit coupling has inverted the bands.", "With spin–orbit coupling a gap in r²SCAN is usually too narrow, unless the bands are inverted, so it needn't be nearer the real one than the gap without.", "r²SCAN can choose the wrong magnetic order, or give one to a crystal that really has none."], "caution": "Some of these results are doubtful; see the notes after them.", "structure": {"cell": {"a": 5.288, "c": 11.351}, "sites": [["Na", "2a", 0, 0, 0], ["Am", "2c", 0, 0.5, 0.25], ["W", "2b", 0, 0, 0.5], ["W", "2d", 0, 0.5, 0.75], ["O", "8g", 0.1489, 0.2367, 0.4113], ["O", "8g", 0.1577, 0.7387, 0.8343]], "relaxed_in": "r²SCAN", "before_relaxation": {"source": "a guess, made by putting other elements into another crystal's structure, with its cell estimated from like compounds, by learned potentials and a fit to DFT's volumes", "space_group": "I-4", "cell": {"a": 5.315, "c": 11.538}, "sites": [["Na", "2a", 0, 0, 0], ["Am", "2c", 0, 0.5, 0.25], ["W", "2b", 0, 0, 0.5], ["W", "2d", 0, 0.5, 0.75], ["O", "8g", 0.1435, 0.2406, 0.4115], ["O", "8g", 0.1562, 0.7425, 0.833]]}}, "values": {"formation_energy_eV_per_atom": -2.614, "energy_above_hull_meV_per_atom": 0, "cohesive_energy_eV_per_atom": 6.12, "band_gap_eV": 0.81, "gap_is_direct": false, "least_direct_gap_eV": 0.86, "density_g_per_cm3": 7.97, "volume_Å3_per_atom": 13.23, "magnetic_order": "ferromagnetic", "kind_of_order_is_decided_in_this_method": false, "net_moment_μB_per_formula_unit": 6.0, "formation_energy_with_spin_orbit_eV_per_atom": -2.615, "band_gap_with_spin_orbit_eV": 0.44, "dimensions_of_bonding": 3, "is_polar": false, "nearest_neighbours_Å": {"W–O": 1.79, "Am–O": 2.43, "Na–O": 2.48}, "neighbours": {"Na": "8 O (4 at 2.48 and 4 at 2.53 Å) [NaO₈ triangular dodecahedron]", "Am": "8 O (4 at 2.43 and 4 at 2.47 Å) [AmO₈ triangular dodecahedron]", "W1": "4 O at 1.79 Å [WO₄ tetrahedron]", "W2": "4 O at 1.79 Å [WO₄ tetrahedron, angles 107 to 115°]", "O1": "1 W at 1.79 Å, 1 Am at 2.43 Å and 1 Na at 2.53 Å", "O2": "1 W at 1.79 Å, 1 Am at 2.47 Å and 1 Na at 2.48 Å"}, "shortest_distances_of_other_pairs_Å": {"Na–W": 3.74, "Am–W": 3.74, "Na–Am": 3.88, "W–W": 3.88}, "lowest_mixture_of_other_formulas": [{"formula": "Am2W3O12", "space_group": "C2/c", "share_of_atoms": 0.567, "formation_energy_eV_per_atom": -2.672, "structure_is_by_analogy": true}, {"formula": "Na5AmW4O16", "space_group": "I4_1/a", "share_of_atoms": 0.433, "formation_energy_eV_per_atom": -2.459, "structure_is_by_analogy": true}], "energy_above_that_mixture_meV_per_atom": -34}, "notes_on_the_results": {"notes": ["Another state ties with parallel spins, which are shown by convention.", "The lowest orders that were compared lie within 1 meV per magnetic atom of each other, so in this method the crystal would order only below about 10 K, if at all, unless other pairs of spins couple more strongly.", "Through its 8 O, Na shares edges with 4 Am, and corners with 8 W. Through its 8 O, Am shares edges with 4 Na, and corners with 8 W. Through its 4 O, each W shares corners with 4 Na and 4 Am.", "The relaxed crystal is itself among the listed phases, one built by analogy with a form of NaNdW₂O₈.", "The magnetic order is undecided, since the lowest states are too close to rank with confidence.", "The band gap is indirect, from a point near k = (0.21, 0.36, 1) to Γ. Both edges of the gap belong to the majority spin. The least direct gap within one spin lies at a point near k = (0.07, 0.24, 0). r²SCAN puts the filled 5f levels of americium too high and the empty ones too low, so the real gap may be much wider than r²SCAN's, as it was by 1.5 to 2 eV in our tests of three dioxides. Here k is in the reciprocal axes of the conventional cell."]}, "run_times": {"relaxation_and_ground_state": ["r²SCAN single point, 5 runs (12 atoms, spin-polarised): from 25 s (75 k-points, light settings) to 2.1 min (256 k-points) on 4 vCPUs (Intel Xeon), summing to 5.5 min.", "r²SCAN single point, 4 runs (24 atoms, spin-polarised): from 16 s (64 k-points, light settings) to 45 s (128 k-points) on 16 vCPUs (Intel Xeon), summing to 2.1 min.", "r²SCAN relaxation (12 atoms, 128 k-points, spin-polarised, 6 steps): 36 s on 16 vCPUs (AMD EPYC).", "r²SCAN single point with band energies, 2 runs (12 atoms, 256 k-points, spin-polarised): 41 s (bands at 23 k-points) and 76 s (bands at 127 k-points) on 16 vCPUs (Intel Xeon).", "r²SCAN single point with band energies (12 atoms, 75 k-points, bands at 15 k-points, spin-polarised): 58 s on 4 vCPUs (Intel Xeon).", "r²SCAN+SOC single point with band energies, 2 runs (12 atoms, 75 k-points): 58 s (bands at 15 k-points) and 3.6 min (with a search for the band edges over many further k-points) on 16 vCPUs (Intel Xeon).", "Together these used 2.9 vCPU-hours."]}}